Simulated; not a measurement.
{"series": "dissociative adsorption, as the face changes (reaction: BH₃(g) → BH₂* + H*; crystal: 4H-SiC; cover of the other sites: H; site: an atom of a step's edge and the lower terrace's nearest)", "what_changes": "the face", "about": "These values are gathered from the members' own records, and the series may have further members that aren't given here. A pair of members is compared in the methods that have both. The methods disagree on it if two put it in opposite orders, each by more than any stated margin, and it's otherwise too close to tell if one is within that margin. Signs are counted likewise. A percentage is null where the mean size is within the margin. Agreement between methods doesn't show that they're right.", "quantities": [{"quantity": "the reaction energy, in eV", "methods_and_checks": ["Plane-wave PAW DFT on slabs in the DFT code, with no zero-point terms. A learned potential proposed the structures, r²SCAN+rVV10 converged them, and any other method is a single point on those. This sort of step missed our check against measurements. Against 3 measured activation energies of hydrides' and HCl's sticking on Si(001) and Ge(001), with zero-point terms added and the lowest of our mechanisms for each, r²SCAN+rVV10 was off by 0.33 eV on average (98% of their mean size), and too low in each. On the same structures the error was 0.26 eV (77%) in HSE06-D3(BJ), 0.21 eV (62%) in rev-vdW-DF2, 0.19 eV (57%) in RPBE. An apparent activation energy of sticking is only a rough measure of the saddle's energy from the gas. RPBE has no dispersion term, so can put a state that dispersion binds, as it does a large adsorbed molecule, far too high. The methods' agreement is therefore also counted without it."], "members": [{"member": "(000-1) with bilayer steps, at an atom of a step's edge and the lower terrace's nearest (bare Si and bare C)", "note": "Its own record lists a doubt.", "r²SCAN+rVV10": -3.78, "HSE06-D3(BJ)": -4.06, "rev-vdW-DF2": -3.74, "RPBE": -3.06}, {"member": "(0001) with bilayer steps, at an atom of a step's edge and the lower terrace's nearest (bare C and bare Si)", "r²SCAN+rVV10": -3.85, "HSE06-D3(BJ)": -4.12, "rev-vdW-DF2": -3.84, "RPBE": -3.21}], "agreement": {"margin": 0.03, "all methods but RPBE": {"on_each_member's_sign": {"agree": 2, "disagree": 0}, "on_each_pair's_order": {"agree": 1, "disagree": 0}}, "all methods": {"on_each_member's_sign": {"agree": 2, "disagree": 0}, "on_each_pair's_order": {"agree": 1, "disagree": 0}}, "HSE06-D3(BJ) against r²SCAN+rVV10": {"on_each_member's_sign": {"agree": 2, "disagree": 0}, "on_each_pair's_order": {"agree": 1, "disagree": 0}, "mean_difference": -0.275, "mean_absolute_difference_as_percent_of_the_mean_size": 7.2, "mean_absolute_difference_in_changes_between_members_as_percent_of_their_mean_size": 14.3}, "rev-vdW-DF2 against r²SCAN+rVV10": {"on_each_member's_sign": {"agree": 2, "disagree": 0}, "on_each_pair's_order": {"agree": 1, "disagree": 0}, "mean_difference": 0.025, "mean_absolute_difference_as_percent_of_the_mean_size": 0.7, "mean_absolute_difference_in_changes_between_members_as_percent_of_their_mean_size": 42.9}, "RPBE against r²SCAN+rVV10": {"on_each_member's_sign": {"agree": 2, "disagree": 0}, "on_each_pair's_order": {"agree": 1, "disagree": 0}, "mean_difference": 0.68, "mean_absolute_difference_as_percent_of_the_mean_size": 17.8, "mean_absolute_difference_in_changes_between_members_as_percent_of_their_mean_size": 114.3}}}]}